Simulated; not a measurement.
{"formula": "Ba3Ti2O7", "space_group": "Fmm2", "property": "lattice thermal conductivity", "of": {"temperature_K": 600}, "method": {"name": "the phonons' Boltzmann equation with three-phonon, four-phonon and isotope scattering, and wave-like tunnelling between branches, on forces from r²SCAN", "program": "The DFT code, phono3py 4.13 and FourPhonon 1.3, with our own scripts for the force constants", "known_error": "In our tests near 300 K, some in PBEsol, crystals that were too anharmonic for this method or had imaginary modes came out at 0.3 to 4 times the measured value."}, "notes": ["The crystal is taken as perfectly ordered, and any mixing of its elements on one kind of site, as in a solid solution, would usually lower the conductivity, and greatly if their masses differ widely.", "An element's sites are numbered in the order in which the structure lists them.", "Wavevectors q are in the reciprocal axes of the conventional cell.", "The remaining notes are on the crystal's structure and ground state.", "The gap in r²SCAN is typically 20 to 30% too narrow, by our tests."], "caution": "Some of these results are doubtful; see the notes after them.", "structure": {"cell": {"a": 5.697, "b": 21.234, "c": 5.714}, "sites": [["Ba", "4a", 0, 0, 0], ["Ba", "8c", 0, 0.1835, 0.0014], ["Ti", "8c", 0, 0.095, 0.4882], ["O", "4a", 0, 0, 0.5147], ["O", "8c", 0, 0.1861, 0.5142], ["O", "16e", 0.245, 0.0945, 0.2659]], "relaxed_in": "r²SCAN", "starting_structure": "a calculated one from the Materials Project"}, "values": {"conductivity_W_per_m_K": null}, "ground_state": {"method": "r²SCAN", "program": "dft", "energy_above_hull_meV_per_atom": 5, "magnetic_order": "none"}, "notes_on_the_results": {"notes": ["The conductivity isn't settled, since at 600 K the calculated widths of its phonons are on average 8.6% of their frequencies, and we trust this perturbation theory only up to 8%. The fitted force constants give no imaginary phonon.", "The solution itself came to 2.30 W/(m K), as a mean over directions. That and the figures below may be far off, and count as no values. In our tests, crystals that were too anharmonic mostly came out at 0.4 to 0.9 times their measured conductivities, but CuI at 4 times. The force constants were fitted to the forces in 118 randomly displaced supercells, with Born charges found by perturbation theory with r²SCAN.", "By direction, the solution came to 2.73 W/(m K) along a, 1.73 along b and 2.44 along c.", "The heat capacity is 2.73 MJ/(m³ K). In displacements as large as classical thermal motion's, the cubic forces are 20% of the harmonic ones. The strongest bonds set that figure, which says little of a loosely held atom. Over all the modes, most of which carry little heat, the phonons' widths are on average 8.6% of their frequencies. Four-phonon collisions make 12% of the scattering of those that carry the heat.", "Half of the heat is carried by phonons below 55 cm⁻¹, and nine tenths below 294, in a spectrum that reaches 752. Half is carried by free paths of over 15 nm, in modes that hold 0.49% of the heat capacity. Half is carried by phonons that are faster than 2.9 km/s, and half by those that live longer than 5.0 ps. These medians follow whichever modes still carry the heat, so more scattering can raise them.", "By frequency, in steps of 50 cm⁻¹ from zero, the shares of the heat are 38, 38, 7, 2, 3, 2, 3 and 3%, with 4% above 400. By branch, counted from the lowest at each wavevector, the first 6 carry 21, 30, 20, 3, 3 and 2%, and the other 30 together 21%.", "These are the 8 modes with the largest shares of the heat on this mesh of 588 wavevectors, each with its number of equivalent wavevectors, its frequency, speed and lifetime, and their joint share: branch 2 at q = (0, 1/3, 0), ×2, 15 cm⁻¹, 2.8 km/s, 81 ps, 3.4%; branch 2 at q = (1/7, 0, 0), ×2, 27 cm⁻¹, 3.4 km/s, 28 ps, 3.4%; branch 1 at q = (0, 1/3, 0), ×2, 14 cm⁻¹, 2.6 km/s, 88 ps, 3.3%; branch 2 at q = (1/7, 1/3, 1/7), ×8, 47 cm⁻¹, 3.3 km/s, 9.7 ps, 3.2%; branch 3 at q = (0, 1/3, 1/7), ×4, 56 cm⁻¹, 5.1 km/s, 7.0 ps, 3.1%; branch 1 at q = (1/7, 0, 1/7), ×4, 38 cm⁻¹, 3.5 km/s, 14 ps, 3.0%; branch 3 at q = (1/7, 1/3, 0), ×4, 55 cm⁻¹, 5.1 km/s, 6.8 ps, 3.0%; branch 3 at q = (0, 0, 1/7), ×2, 51 cm⁻¹, 5.7 km/s, 7.4 ps, 2.6%. The modes nearest Γ also stand for the longer waves that the mesh misses, so their shares, and those of the lowest frequencies, depend on the mesh.", "It would be 11% higher without four-phonon scattering, the same with one isotope of each element, and 1% lower by relaxation times, which treat every collision as resisting the flow. Tunnelling between modes gives 29% of it, or 0.67 W/(m K), which is left out of the shares of the heat above. Our own correction for the longest sound waves, which phono3py's mesh samples poorly, gives 10% of the conductivity. In grains of 100 nm, whose walls scatter every phonon, it is 1.95 W/(m K), or 85% as much. Of the heat in those grains, tunnelling aside, half is carried below 63 cm⁻¹ and nine tenths below 338, and the lowest three branches carry 63%. With the bulk crystal's tunnelling, the conductivity within such a grain is 2.36 W/(m K) along a, 1.34 along b and 2.14 along c. Tunnelling isn't calculated again for the mean values without four-phonon scattering, with one isotope of each element and in grains, but is held at 0.67 W/(m K).", "By the fitted force constants, the lowest optical mode at Γ is 79 cm⁻¹, with 84% of its kinetic energy on Ba (84% on Ba2); and the lowest mode of the waves that double the cell, at the zone-boundary point q = (0, 1, 0), is 33 cm⁻¹, moving the atoms mostly along a, with 63% of its kinetic energy on Ba (32% on Ba1 and 31% on Ba2), 19% on O (12% on O3) and 18% on Ti. Under 40 cm⁻¹ the fit can be off by tens of cm⁻¹, and can hide a weak instability.", "At 600 K its phonons are strongly damped. Heat then also shifts their frequencies, which is left out, and can change the value by a third or more.", "A separate calculation of its harmonic spectrum, by frozen waves, found no imaginary mode at its own wavevectors."]}, "run_times": {"this_property": ["Drawing of randomly displaced supercells: 2 s on 4 vCPUs (AMD EPYC).", "r²SCAN single point, 70 runs: from 9 s (36 atoms, 3 k-points) to 31 s (48 atoms, 2×2×2 k-mesh) on 4 vCPUs (AMD EPYC), summing to 22 min.", "r²SCAN single point, 52 runs: from 7 s (60 atoms, 6 k-points) to 18 s (60 atoms, 2×2×2 k-mesh) on 16 vCPUs, summing to 10 min.", "r²SCAN DFPT permittivity and Born charges with their ground state (12 atoms, 96 k-points, further k-points of its own for the field's response): 16 s on 16 vCPUs (AMD EPYC).", "phono3py and FourPhonon, phonon Boltzmann transport with three-phonon scattering and randomly sampled four-phonon processes, after a fit of force constants to given forces (12 atoms, 588 three-phonon q-points): 3.3 min on 16 vCPUs (AMD EPYC).", "Together these used 5.2 vCPU-hours."]}}